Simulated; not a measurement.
{"formula": "In11Sb3O24", "space_group": "P1", "property": "Bader charges", "method": {"name": "r²SCAN, with Bader's analysis of the density", "program": "our DFT code", "known_error": "In our tests on over 100 crystals, our DFT code's and VASP's mean charges of an element differed by 0.01 e in the median, and by about 0.3 e at most, in perchlorates, where our DFT code's match a calculation with all the electrons."}, "notes": ["Sites are numbered by element in the order of the structure's list, and are given only where an element's atoms differ by 0.05 e or more.", "A Bader charge is not an oxidation state: in a salt it's usually smaller, and in an alloy it also counts how the atoms share the space.", "Our own script averages the atoms' charges, and gives any maximum of the density on a bond between two like atoms of a non-metal or metalloid to those atoms.", "The values leave out spin–orbit coupling.", "The remaining notes are on the crystal's structure and ground state.", "The gap of an oxide of Zn, Cd, In or tetravalent Sn in r²SCAN is often half the real one."], "structure": {"cell": {"a": 8.06, "b": 8.094, "c": 8.145, "alpha": 71.08, "beta": 72.17, "gamma": 72.23}, "sites": [["In", "1a", 0, 0, 0], ["In", "1a", 0.0181, 0.7977, 0.6722], ["In", "1a", 0.124, 0.6044, 0.3216], ["In", "1a", 0.1923, 0.3306, 0.9696], ["In", "1a", 0.2972, 0.1337, 0.6087], ["In", "1a", 0.333, 0.9276, 0.2862], ["In", "1a", 0.4827, 0.5056, 0.5021], ["In", "1a", 0.5174, 0.2956, 0.186], ["In", "1a", 0.6998, 0.8227, 0.4557], ["In", "1a", 0.8022, 0.633, 0.113], ["In", "1a", 0.8324, 0.4356, 0.7851], ["Sb", "1a", 0.4126, 0.7153, 0.8964], ["Sb", "1a", 0.618, 0.113, 0.8304], ["Sb", "1a", 0.9098, 0.2097, 0.3926], ["O", "1a", 0.0462, 0.1349, 0.1684], ["O", "1a", 0.0851, 0.2269, 0.8077], ["O", "1a", 0.1276, 0.0773, 0.4814], ["O", "1a", 0.1957, 0.8563, 0.8022], ["O", "1a", 0.2359, 0.7103, 0.4794], ["O", "1a", 0.2785, 0.7996, 0.1136], ["O", "1a", 0.3264, 0.386, 0.4064], ["O", "1a", 0.3266, 0.4899, 0.0282], ["O", "1a", 0.4225, 0.2988, 0.7299], ["O", "1a", 0.4245, 0.1208, 0.0554], ["O", "1a", 0.4891, 0.042, 0.3898], ["O", "1a", 0.5003, 0.9521, 0.7739], ["O", "1a", 0.5411, 0.6392, 0.6736], ["O", "1a", 0.584, 0.7185, 0.3069], ["O", "1a", 0.6325, 0.5813, 0.9816], ["O", "1a", 0.6896, 0.3485, 0.3101], ["O", "1a", 0.7239, 0.2142, 0.9717], ["O", "1a", 0.7747, 0.2728, 0.6312], ["O", "1a", 0.8141, 0.9077, 0.885], ["O", "1a", 0.828, 0.9869, 0.5123], ["O", "1a", 0.9104, 0.7979, 0.2076], ["O", "1a", 0.9124, 0.6283, 0.5628], ["O", "1a", 0.9923, 0.554, 0.8901], ["O", "1a", 0.9922, 0.4334, 0.2727]], "relaxed_in": "r²SCAN", "starting_structure": "a calculated one from the Materials Project"}, "values": {"mean_charges_e": {"In": 2.0, "Sb": 3.04, "O": -1.3}, "charges_of_unlike_sites_e": {"Sb1": 3.05, "Sb2": 2.99, "Sb3": 3.08}, "mean_basin_volumes_Å3": {"In": 11.8, "Sb": 9.3, "O": 12.8}}, "ground_state": {"method": "r²SCAN", "program": "our DFT code", "energy_above_hull_meV_per_atom": 18, "magnetic_order": "none"}, "run_times": {"this_property": ["Our DFT code, r²SCAN single point with Bader charges (38 atoms, 80 k-points): 56 s on 16 vCPUs (AMD EPYC)."]}}